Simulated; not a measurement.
{"formula": "K(HF)(H2PO4)", "space_group": "P2_1/c", "property": "elastic stiffness", "method": {"name": "r²SCAN, from the stresses under strains of about 1% with the atoms relaxed, at 0 K", "program": "dft", "known_error": "In our tests of r²SCAN on semiconductors and insulators without moments, the bulk modulus was typically 6% from the measured one (167 crystals), and the shear modulus 4%, mostly too high (57)."}, "notes": ["The constants are the independent ones, in Voigt's notation, with x along a and y in the plane of a and b.", "The first three moduli are a polycrystal's, as Hill's means of Reuss's and Voigt's bounds, and they give the sound speeds and the Debye temperature. The hydrostatic bulk modulus is a single crystal's, in the limit of zero pressure. The minimum conductivity is Cahill's estimate of what vibrations alone would carry in the same solid fully disordered, at high temperature, and isn't the crystal's.", "An elastically stable crystal can still have unstable vibrations.", "The remaining notes are on the crystal's structure and ground state.", "The gap in r²SCAN is typically 20 to 30% too narrow, by our tests."], "values": {"bulk_modulus_GPa": 19.6, "shear_modulus_GPa": 13.4, "young_modulus_GPa": 32.8, "poisson_ratio": 0.22, "elastically_stable": true, "elastic_constants_GPa": {"C11": 23.5, "C12": 13.1, "C13": 10.3, "C22": 49.4, "C23": 4.5, "C33": 57.1, "C44": 15.6, "C55": 13.1, "C66": 11.0, "C15": 3.2, "C25": 1.1, "C35": -6.1, "C46": 1.8}, "density_g_per_cm3": 2.3, "hydrostatic_bulk_modulus_GPa": 18.6, "bulk_modulus_bounds_GPa": [18.6, 20.6], "shear_modulus_bounds_GPa": [12.1, 14.7], "universal_anisotropy_index": 1.2, "bulk_over_shear_modulus": 1.46, "young_moduli_along_x_y_z_GPa": [17.3, 42.0, 48.1], "linear_compressibilities_along_x_y_z_per_TPa": [32.6, 10.8, 10.4], "longitudinal_sound_speed_km_per_s": 4.04, "transverse_sound_speed_km_per_s": 2.42, "mean_sound_speed_km_per_s": 2.68, "debye_temperature_K": 355, "minimum_lattice_thermal_conductivity_W_per_m_K": 0.98}, "structure": {"cell": {"a": 6.418, "b": 7.573, "c": 9.455, "beta": 101.02}, "sites": [["K", "4e", 0.1519, 0.2263, 0.0474], ["H", "4e", 0.1066, 0.5218, 0.2365], ["H", "4e", 0.3721, 0.6724, 0.4647], ["H", "4e", 0.398, -0.0154, 0.3394], ["P", "4e", 0.3844, 0.7056, 0.1709], ["O", "4e", 0.2009, 0.578, 0.1294], ["O", "4e", 0.3601, 0.6326, 0.564], ["O", "4e", 0.4012, 0.1173, 0.3507], ["O", "4e", 0.4085, 0.7207, 0.8218], ["F", "4e", 0.0351, 0.0286, 0.8164]], "relaxed_in": "r²SCAN", "starting_structure": "a measured one from the Crystallography Open Database"}, "ground_state": {"method": "r²SCAN", "program": "dft", "energy_above_hull_meV_per_atom": 0, "magnetic_order": "none"}, "run_times": {"this_property": ["r²SCAN relaxation in a fixed cell for the elastic constants, 9 runs (40 atoms, 40 k-points): from 16 s (4 steps) to 39 s (8 steps) on 16 vCPUs (AMD EPYC), summing to 4.6 min."]}}